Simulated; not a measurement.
{"formula": "SrWO4", "space_group": "P4/nbm", "property": "point defect", "of": {"defect": "W on Sr's site"}, "method": {"name": "r²SCAN supercell at one k-point, searched from several starting structures in PBEsol, corrected for its size, and set against HSE06's band edges", "program": "VASP 6.6.1, with our DFT code for the band edges and the permittivity, and pydefect 0.10.1 for the correction"}, "notes": ["Charges from +4 to −4 were calculated, in a supercell of 48 atoms whose images lie 9.7 Å apart. There, at one mean-value k-point, away from Γ, VASP relaxed 39 defect structures with PBEsol, and then, with r²SCAN, the best at each charge that the defect held. A relaxation stops, often at its first step in the second functional, once it is predicted to gain under 4 meV more in the first or 8 meV in the second, and that gain is counted. One that runs out of steps may have up to 50 meV left. The size correction (after Kumagai and Oba) uses a static permittivity of 8.8 to 9.4 by axis.", "The band edges are HSE06's, by our DFT code, 5.3 eV apart. Aligned by the mean electrostatic potential, HSE06's valence-band top lies 0.72 eV below r²SCAN's, and its conduction-band bottom 0.39 eV above r²SCAN's, whose gap is 4.22 eV with the supercell's settings. These values leave out spin–orbit coupling, which narrows the ground state's gap by 0.03 eV. Unless it is said below, a deep level stays put while those edges move, so its depth changes by that edge's shift.", "Each charge's spin was chosen at a k-point that splits degenerate levels, and in PBEsol unless another came close there, so a higher one may be the true one. Only the nearest neighbours are listed, so longer bonds may be left out.", "The remaining notes are on the crystal's structure and ground state.", "In a wide-gap oxide of Ti, V, Nb, Ta, Mo or W, the gap in r²SCAN is typically 0 to 15% below the measured edge of absorption, by our tests."], "caution": "Some of these results are doubtful; see the notes after them.", "values": {"stable_charges": null, "transition_levels": null}, "structure": {"origin_choice": 2, "cell": {"a": 5.864, "c": 5.079}, "sites": [["Sr", "2a", 0.25, 0.25, 0], ["W", "2d", 0.75, 0.25, 0.5], ["O", "8m", 0.0825, 0.9175, 0.2777]], "relaxed_in": "r²SCAN", "starting_structure": "a guess, made by putting other elements into another crystal's structure, and relaxing or resizing it with learned potentials"}, "ground_state": {"method": "r²SCAN", "program": "our DFT code", "energy_above_hull_meV_per_atom": 46, "magnetic_order": "none"}, "notes_on_the_results": {"notes": ["The defect's levels aren't settled, since at a charge of +4 the whole cell rearranged. Started from the same rearrangement, the perfect supercell gains nothing that matters in PBEsol, so the rearrangement is the defect's own, and reaches too far for this cell.", "The study goes on without counting those runs of the defect, so none of the numbers below is settled. That leaves no calculated state at a charge of +4, though one there may be stable. It may lie far lower, so any formation energy below may be far too high, and any charge beyond those that were calculated is a guess. As the Fermi level rises through the gap, the defect's charge goes from +3 to +2, then +1, then −1, then −2, then −4. (+3/+2) lies 2.81 eV above the valence-band top and 2.53 eV below the conduction-band bottom. (+2/+1) lies 3.15 eV above the valence-band top and 2.18 eV below the conduction-band bottom. (+1/−1) lies 4.23 eV above the valence-band top and 1.10 eV below the conduction-band bottom. It takes more than one electron at once (negative U), and there the charge 0 lies 0.50 eV higher. (−1/−2) lies 4.57 eV above the valence-band top and 0.77 eV below the conduction-band bottom. (−2/−4) lies 4.89 eV above the valence-band top and 0.44 eV below the conduction-band bottom. It takes more than one electron at once, but there the charge −3 lies 0.08 eV higher, so near that a negative U isn't shown.", "At a charge of +3, with one unpaired electron and 90% of the atoms' spin on one W, it has 8 O at 2.10 to 2.15 Å, where Sr had 8 O at 2.60 Å. At a charge of +2, with two unpaired electrons and 83% of the atoms' spin on one W, it has 8 O at 2.19 Å, where Sr had 8 O at 2.60 Å. At a charge of +1, with three unpaired electrons and 86% of the atoms' spin on one W, it has 6 O at 2.06 to 2.47 Å, where Sr had 8 O at 2.60 Å (of which 2 O are now 3.01 to 3.09 Å away), and lies 0.5 Å off the site. At a charge of −1, with one unpaired electron and 76% of the atoms' spin on one W, it has 4 O at 1.92 to 2.10 Å, where Sr had 8 O at 2.60 Å (of which 4 O are now 3.59 to 4.08 Å away), and lies 1.4 Å off the site. At a charge of −2, it has 4 O at 1.94 to 2.14 Å, where Sr had 8 O at 2.60 Å (of which 4 O are now 3.66 to 3.86 Å away), and lies 1.4 Å off the site.", "Formation energy, not settled: 2.36 eV with the Fermi level in mid-gap (−5.65 eV at the valence-band top and 1.79 eV at the conduction-band bottom), under the conditions of growth that favour the defect most, with chemical potentials, counted from the elements at 0 K, of 0.00 eV for W and −4.45 eV for Sr, in equilibrium with elemental W and solid SrW₄O₁₂ from Alexandria. Under the conditions that favour it least, it costs 5.81 eV more. Where the energy is below zero, the defect would form until it had moved the Fermi level.", "At a charge of +2 the defect can capture a hole from the valence-band top, which frees 2.81 eV. Its luminescence isn't settled, since its levels aren't, so these numbers are only for information. The atoms then move, by 2.4 amu^½ Å in mass-weighted distance, and give 0.72 eV to phonons, so the emission peaks at 2.09 eV. Of that relaxation, 0.34 eV is the correction for the cell's size, mostly for the ions' polarisation beyond it. The motion and its forces are only those within the cell. By the forces that set off that motion, the phonons' mean energy is 76 meV, and so the Huang–Rhys factor is 9.4. That makes the band 0.55 eV wide at half its height in the cold, and 0.58 eV at 300 K. The two states' parabolas cross 1.5 eV up, which is the classical barrier to capture without light. Any error in HSE06's gap passes into these energies.", "At a charge of +4, 0, −2, −3 and −4 at least one starting structure didn't settle, or rearranged the whole cell, and is left out. Where W has a partly filled d or f shell, its levels are less sure, since r²SCAN misplaces such a shell.", "These further numbers aren't settled. A state at a charge of +4 isn't counted, since the whole cell rearranged. If it is counted, then by r²SCAN's own states, at +4, +3, +2, +1, 0, −1, −2, −3 and −4, (+4/+3) lies 1.33 eV above the valence-band top.", "The remaining notes are on the crystal's structure and ground state.", "The crystal's relaxation began in space group P2/c with 12 atoms in the primitive cell, and ended within 0.03 Å of the higher symmetry of space group P4/nbm.", "The crystal lies 46 meV per atom above another structure of this formula, one from the Materials Project in space group I4_1/a."], "on_the_method": {"known_error": "This sort of defect wasn't checked systematically, but donors' levels deeper than 0.1 eV were 0.4 eV from measured ones on average, and anion vacancies' 0.6 eV; formation energies were 0.5 eV off for Schottky and Frenkel pairs, nearly all in halides, and a like calculation of neutral oxygen vacancies was 0.8 eV off."}}, "run_times": {"this_property": ["Our DFT code, r²SCAN single point (12 atoms, 48 k-points): 6 s on 4 vCPUs (AMD EPYC).", "Our DFT code, HSE06 single point with band energies (12 atoms, 36 k-points, bands at 1 k-point): 20 s on 16 vCPUs (AMD EPYC).", "Our DFT code, r²SCAN single point with band energies (12 atoms, 108 k-points, bands at 4 k-points): 7 s on 4 vCPUs (AMD EPYC).", "Our DFT code, r²SCAN DFPT Γ-point phonons, permittivity and Born charges with their ground state (12 atoms, 48 k-points, further k-points of its own for the field's response): 15 s on 16 vCPUs (AMD EPYC).", "pydefect, finite-size charge corrections, 44 runs: 2 to 3 s each on 4 vCPUs (AMD EPYC), summing to 1.9 min.", "Its runs, timed or not, include those on the perfect crystal, and any on an element, but not those behind its hull of competing phases."]}}